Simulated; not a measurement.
{"formula": "Tl5Sb2Br12", "space_group": "C2/m", "property": "relaxed structure and formation energy", "method": {"name": "r²SCAN+rVV10", "program": "our DFT code"}, "notes": ["A learned potential took the relaxation's first steps, and DFT finished it. No distortion of lower symmetry was looked for, except any that an order of spins or orbitals brings, so the crystal may be unstable against one.", "The values with spin–orbit coupling rest on a further run, with no atom moved and the spins started along c. All the others leave it out. In our tests on six compounds, our DFT code and VASP differed by 0.01 eV per atom on average in the coupling's effect on the formation energy.", "The hull is built from a list of measured and predicted phases of these elements, in the same method. Most of those were relaxed by a learned potential and then loosely by DFT, which in a few left the potential's cell as it was.", "Without spin–orbit coupling, which lowers free atoms of Tl, Pb, Bi and Po, the cohesive energy is too high.", "A label such as Tl1 counts that element's sites, in the structure's order.", "The formation energy is relative to hcp Tl, rhombohedral Sb and solid Br₂.", "Our list of phases has no other structure of this formula, so none was compared.", "Its gap is called direct or indirect in the zone of the magnetic cell, which is twice as large as the crystal's primitive cell and folds its bands.", "r²SCAN+rVV10 can choose the wrong magnetic order, or give one to a crystal that really has none."], "caution": "Some of these results are doubtful; see the notes after them.", "values": {"formation_energy_eV_per_atom": -0.73, "energy_above_hull_meV_per_atom": 85, "cohesive_energy_eV_per_atom": 2.58, "band_gap_eV": 0.2, "gap_is_direct": false, "least_direct_gap_eV": 0.32, "density_g_per_cm3": 5.7, "volume_Å3_per_atom": 34.1, "magnetic_order": "antiferromagnetic", "kind_of_order_is_decided_in_this_method": true, "net_moment_μB_per_formula_unit": 0.0, "formation_energy_with_spin_orbit_eV_per_atom": -0.683, "band_gap_with_spin_orbit_eV": 0.19, "dimensions_of_bonding": 3, "is_polar": false, "nearest_neighbours_Å": {"Sb–Br": 2.77, "Tl–Br": 2.92}, "neighbours": {"Tl1": "6 Br (4 at 2.92 and 2 at 2.97 Å) [TlBr₆ octahedron]", "Tl2": "8 Br at 3.29 to 3.79 Å [TlBr₈ cube; 1 more Br at 4.28 Å]", "Tl3": "7 Br at 3.26 to 3.69 Å", "Sb": "6 Br (2 at 2.77, 2 at 2.83 and 2 at 2.84 Å) [SbBr₆ octahedron, angles 84 to 94°]", "Br1": "2 Sb at 2.84 Å and 1 Tl at 2.97 Å", "Br2": "2 Sb at 2.83 Å (87° apart) and 1 Tl at 3.35 Å", "Br3": "4 Tl at 2.92 to 3.49 Å", "Br4": "1 Sb at 2.77 Å and 4 Tl at 3.34 to 3.79 Å"}, "shortest_distances_of_other_pairs_Å": {"Sb–Sb": 3.9}, "lowest_mixture_of_other_formulas": [{"formula": "Tl3Sb2Br9", "space_group": "P2_1/c", "share_of_atoms": 0.737, "formation_energy_eV_per_atom": -0.811, "structure_is_by_analogy": true}, {"formula": "Tl2Br3", "space_group": "C2/c", "share_of_atoms": 0.263, "formation_energy_eV_per_atom": -0.826, "structure_is_from": "the Materials Project"}], "energy_above_that_mixture_meV_per_atom": 85}, "structure": {"cell": {"a": 18.304, "b": 8.11, "c": 9.592, "beta": 114.5}, "sites": [["Tl", "2a", 0, 0, 0], ["Tl", "4i", 0.2504, 0, 0.0259], ["Tl", "4i", 0.2987, 0, 0.6266], ["Sb", "4h", 0, 0.2595, 0.5], ["Br", "4i", -0.0257, 0, 0.6733], ["Br", "4i", 0.5046, 0, 0.2904], ["Br", "8j", 0.1239, 0.2543, 0.079], ["Br", "8j", 0.1652, 0.2571, 0.6635]], "relaxed_in": "r²SCAN+rVV10", "before_relaxation": {"source": "a calculated one from the Alexandria database", "space_group": "C2/m", "cell": {"a": 17.999, "b": 8.366, "c": 10.399, "beta": 109.37}, "sites": [["Tl", "2a", 0, 0, 0], ["Tl", "4i", 0.2812, 0, 0.1231], ["Tl", "4i", 0.3129, 0, 0.6846], ["Sb", "4h", 0, 0.2526, 0.5], ["Br", "4i", 0.0037, 0, 0.6899], ["Br", "4i", 0.4933, 0, 0.304], ["Br", "8j", 0.1296, 0.2442, 0.0566], ["Br", "8j", 0.1635, 0.2622, 0.5847]]}}, "notes_on_the_results": {"notes": ["The crystal's relaxation moved far from the starting structure.", "Through its 6 Br, Tl1 shares edges with 2 Tl, and corners with 8 Tl (Tl–Br–Tl 132 to 149°) and 4 Sb. Through its 8 Br, Tl2 shares faces with 3 Tl, edges with 4 Tl, and corners with 4 Tl and 4 Sb. Through its 7 Br, Tl3 shares a face with 1 Tl, edges with 5 Tl and 2 Sb, and corners with 4 Tl and 2 Sb. Through its 6 Br, Sb shares edges with 2 Tl and 2 Sb, and corners with 8 Tl.", "Spin–orbit coupling changes the gap by at most a third, and on average narrows the direct gaps by under a third of the least one, so the bands are taken not to be inverted by it. Its band edges weren't searched for again with spin–orbit coupling, so its gap with that may be too wide.", "In r²SCAN+rVV10, a gap as narrow as this crystal's is often half the real one, or less."], "on_the_method": {"known_error": "On compounds with a large volume per atom in our tests, it missed measured formation enthalpies by 0.06 eV per atom and volumes by 1.7% on average. Its competing phases and elements may have used any of our builds. Put on one zero, their energies agreed within 0.13 meV per atom in nine of ten, but about one magnetic run in fifty ended in another state."}}, "run_times": {"relaxation_and_ground_state": ["The learned potential PET-MAD, first guess at the structure, which DFT may not use (19 atoms): 16 s on 4 vCPUs (AMD EPYC).", "Our DFT code, r²SCAN+rVV10 single point, 17 runs (spin-polarised): from 7 s (19 atoms, 3×3×3 k-mesh, light settings) to 30 s (38 atoms, 18 k-points, light settings) on 16 vCPUs (Intel Xeon), summing to 4.9 min.", "Our DFT code, r²SCAN+rVV10 single point (19 atoms, 3×3×3 k-mesh, light settings): 14 s on 4 vCPUs (Intel Xeon).", "Our DFT code, r²SCAN+rVV10 relaxation, 6 runs (spin-polarised): from 17 s (19 atoms, 36 k-points, 2 steps) to 92 s (38 atoms, 36 k-points, 6 steps) on 16 vCPUs (Intel Xeon), summing to 5.0 min.", "Our DFT code, r²SCAN+rVV10 single point with band energies, 4 runs (38 atoms, spin-polarised): from 35 s (12 k-points, bands at 12 k-points) to 4.2 min (36 k-points, bands at 112 k-points) on 16 vCPUs (Intel Xeon), summing to 9.8 min.", "Our DFT code, r²SCAN+rVV10+SOC single point with band energies (38 atoms, 12 k-points, bands at 12 k-points): 2.5 min on 16 vCPUs (Intel Xeon).", "Together these used 5.9 vCPU-hours."]}}